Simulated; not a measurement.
{"formula": "VMoRh6", "space_group": "P4/mmm", "property": "orbital make-up of the electronic states", "method": {"name": "r²SCAN, with Löwdin's projections of the states", "program": "our DFT code", "known_error": "In our tests on 61 crystals, our DFT code and VASP agreed within 0.05 eV on a centre and 1 point on a share nine times in ten, but another choice of orbitals often changes a share by 10 to 60% of itself, and typically moves a centre by 0.1 eV, or by 0.3 for an early metal's d and 0.7 for a metal's p."}, "notes": ["Our DFT code projects the states on free atoms' orbitals, made orthogonal by Löwdin's method, and our own script averages over energy, so counts and shares are approximate.", "A shell's centre is the mean energy of the middle 80% of its filled states, over all its element's atoms, and its marks are the means around their 10% and 90% points. Its count includes its share of the bonds, so a formally empty shell has one too.", "Energies are from the Fermi level, and states are counted down to −12 eV, or −17 for V 3d and Mo 4d. A shell may have gaps between its marks, so its centre is a mean and needn't be a level. Weight in a distant band can pull a mark far out, and the centre too.", "Densities of states are of both spins, and are converged to about 5%, except beside narrow peaks and in dips. Those at the Fermi level are averaged over about 0.1 eV, so beside a steep edge they take in its tail.", "The rest of the states lies in shells that aren't named, such as most elements' outer s, or in no orbital, as between the atoms. Most metals' empty p shells aren't projected on, so their neighbours' counts and shares take in part of that weight."], "values": {"filled_shells": {"V 3d": {"electrons_per_atom": 3.7, "centre_eV": -2.55, "lower_mark_eV": -5.2, "upper_mark_eV": -0.6}, "Mo 4d": {"electrons_per_atom": 5.0, "centre_eV": -3.55, "lower_mark_eV": -5.8, "upper_mark_eV": -1.0}, "Rh 4d": {"electrons_per_atom": 8.2, "centre_eV": -3.35, "lower_mark_eV": -5.6, "upper_mark_eV": -1.1}}, "states_at_the_fermi_level_per_eV_per_atom": 0.61, "mean_states_per_eV_per_atom_in_ranges_from_the_fermi_level": {"−1.5 to 0 eV": 0.89, "−0.3 to 0 eV": 0.52, "0 to 0.3 eV": 0.92, "0 to 1.5 eV": 1.33}, "shares_at_the_fermi_level_percent": {"Rh 4d": 65, "V 3d": 17, "Mo 4d": 12, "the rest": 6}, "states_at_the_fermi_level_per_eV_per_atom_of_its_element": {"V 3d": 0.85, "Mo 4d": 0.57, "Rh 4d": 0.53}}, "structure": {"cell": {"a": 5.377, "c": 3.804}, "sites": [["V", "1a", 0, 0, 0], ["Mo", "1c", 0.5, 0.5, 0], ["Rh", "2f", 0, 0.5, 0], ["Rh", "4k", 0.2487, 0.2487, 0.5]], "relaxed_in": "r²SCAN", "starting_structure": "a calculated one from the Alexandria database"}, "ground_state": {"method": "r²SCAN", "program": "our DFT code", "energy_above_hull_meV_per_atom": 29, "magnetic_order": "none"}, "notes_on_the_results": {"notes": ["Within 1.5 eV of the Fermi level the density of states, per eV and atom and averaged over about 0.1 eV, is highest (1.76) at +0.45 eV. Within 1.5 eV of the Fermi level it is lowest (0.49) at −0.20 eV."]}, "run_times": {"this_property": ["Our DFT code, r²SCAN single point with density of states (8 atoms, 441 k-points, 2,448-point k-mesh for the density of states): 47 s on 4 vCPUs (Intel Xeon)."]}}